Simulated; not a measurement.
{"formula": "CaAu2Al5", "space_group": "Immm", "property": "orbital make-up of the electronic states", "method": {"name": "r²SCAN, with Löwdin's projections of the states", "program": "our DFT code", "known_error": "In our tests on 61 crystals, our DFT code and VASP agreed within 0.05 eV on a centre and 1 point on a share nine times in ten, but another choice of orbitals often changes a share by 10 to 60% of itself, and typically moves a centre by 0.1 eV, or by 0.3 for an early metal's d and 0.7 for a metal's p."}, "notes": ["Our DFT code projects the states on free atoms' orbitals, made orthogonal by Löwdin's method, and our own script averages over energy, so counts and shares are approximate.", "A shell's centre is the mean energy of the middle 80% of its filled states, over all its element's atoms, and its marks are the means around their 10% and 90% points. Its count includes its share of the bonds, so a formally empty shell has one too.", "Energies are from the Fermi level, and states are counted down to −12 eV, or −17 for Al 3p. A shell may have gaps between its marks, so its centre is a mean and needn't be a level. Weight in a distant band can pull a mark far out, and the centre too.", "Densities of states are of both spins, and are converged to about 5%, except beside narrow peaks and in dips. Those at the Fermi level are averaged over about 0.1 eV, so beside a steep edge they take in its tail.", "The rest of the states lies in shells that aren't named, such as most elements' outer s, or in no orbital, as between the atoms. Most metals' empty p shells aren't projected on, so their neighbours' counts and shares take in part of that weight.", "The empty d shell of Ca is projected on for the shares, and not for the counts.", "The d shell of Ca is wide enough to take in part of the neighbours' states, so its weight at the Fermi level can be too high.", "These states are calculated without spin–orbit coupling, which would split Au 5d."], "structure": {"cell": {"a": 4.064, "b": 7.524, "c": 9.856}, "sites": [["Ca", "2a", 0, 0, 0], ["Au", "4j", 0.5, 0, 0.2444], ["Al", "2d", 0.5, 0, 0.5], ["Al", "8l", 0, 0.1865, 0.3546]], "relaxed_in": "r²SCAN", "starting_structure": "a calculated one from the Open Quantum Materials Database"}, "values": {"filled_shells": {"Au 5d": {"electrons_per_atom": 9.6, "centre_eV": -6.25, "lower_mark_eV": -7.2, "upper_mark_eV": -4.6}, "Al 3p": {"electrons_per_atom": 2.4, "centre_eV": -3.92, "lower_mark_eV": -8.3, "upper_mark_eV": -0.8}}, "states_at_the_fermi_level_per_eV_per_atom": 0.3, "mean_states_per_eV_per_atom_in_ranges_from_the_fermi_level": {"−1.5 to 0 eV": 0.31, "−0.3 to 0 eV": 0.28, "0 to 0.3 eV": 0.29, "0 to 1.5 eV": 0.26}, "shares_at_the_fermi_level_percent": {"Al 3p": 58, "Ca 3d": 9, "Au 5d": 6, "the rest": 27}, "states_at_the_fermi_level_per_eV_per_atom_of_its_element": {"Ca 3d": 0.21, "Au 5d": 0.073, "Al 3p": 0.28}}, "ground_state": {"method": "r²SCAN", "program": "our DFT code", "energy_above_hull_meV_per_atom": 26, "magnetic_order": "none"}, "notes_on_the_results": {"notes": ["Within 1.5 eV of the Fermi level the density of states, per eV and atom and averaged over about 0.1 eV, is highest (0.48) at the upper end of that range. Within 1.5 eV of the Fermi level it is lowest (0.17) at +0.95 eV."]}, "run_times": {"this_property": ["Our DFT code, r²SCAN single point with density of states, 2 runs (8 atoms, 10×10×10 k-mesh, 18×18×18 k-mesh for the density of states): 31 to 45 s each on 16 vCPUs (AMD EPYC).", "Of these, the runs added for the analysis of the shells (methods run: r²SCAN) used 8.3 vCPU-minutes.", "Of these, the runs added for the analysis of the Fermi level (methods run: r²SCAN) used 12 vCPU-minutes.", "A calculation may also rest on runs that weren't added for it."]}}